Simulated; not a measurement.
{"formula": "C9H10ClN3O", "space_group": "P-1", "property": "relaxed structure and formation energy", "method": {"name": "r²SCAN+rVV10", "program": "dft", "known_error": "On molecular and organic crystals with hydrogen in our tests, none with a Hubbard U, it put 14 formation energies 0.1 eV per atom below their measured enthalpies, and made volumes 5% too small, on average. Its competing phases and elements may have used any of our builds. Put on one zero, their energies agreed within 0.13 meV per atom in nine of ten, but about one magnetic run in fifty ended in another state."}, "notes": ["The hull is built from a list of measured and predicted phases of these elements, in the same method. Most of those were relaxed by a learned potential and then loosely by DFT, which in a few left the potential's cell as it was.", "The formation energy leaves out zero-point energy, which matters with so much hydrogen, and in our tests those of compounds rich in N–H bonds lay 0.06 to 0.19 eV per atom below their measured enthalpies.", "The cohesive energy is relative to free atoms, and not to free molecules.", "An organic compound can lie far above the hull and still keep, since its bonds change only over high barriers.", "The groups are judged by their atoms' distances, and leave out bonds to metals.", "A label such as C1 counts that element's sites, in the structure's order.", "The formation energy is relative to graphite, H₂ molecules, O₂ molecules, N₂ molecules and Cl₂ molecules.", "Our list of phases has no other structure of this formula, so none was compared.", "In a crystal of molecules, the gap in r²SCAN+rVV10 was typically 35 to 45% narrower than by G₀W₀ in our tests."], "structure": {"cell": {"a": 5.893, "b": 7.185, "c": 10.733, "alpha": 83.54, "beta": 80.18, "gamma": 77.64}, "sites": [["C", "2i", 0.0331, 0.2817, 0.3848], ["C", "2i", 0.0577, 0.2074, 0.0364], ["C", "2i", 0.1594, 0.0114, 0.2388], ["C", "2i", 0.1264, 0.3119, 0.9253], ["C", "2i", 0.1773, 0.6765, 0.5082], ["C", "2i", 0.2184, 0.1342, 0.1195], ["C", "2i", 0.2195, 0.9289, 0.6155], ["C", "2i", 0.3567, 0.3396, 0.9033], ["C", "2i", 0.4421, 0.1736, 0.0868], ["H", "2i", 0.0346, 0.4005, 0.3115], ["H", "2i", 0.0053, 0.371, 0.859], ["H", "2i", 0.0815, 0.8959, 0.2177], ["H", "2i", 0.1207, 0.8159, 0.9437], ["H", "2i", 0.1213, 0.7142, 0.4151], ["H", "2i", 0.2019, 0.2506, 0.4201], ["H", "2i", 0.2638, 0.5259, 0.5136], ["H", "2i", 0.3225, 0.9484, 0.2768], ["H", "2i", 0.4623, 0.8361, 0.4631], ["H", "2i", 0.428, 0.8827, 0.8505], ["O", "2i", 0.2963, 0.0642, 0.6433], ["N", "2i", 0.007, 0.8856, 0.6656], ["N", "2i", 0.3329, 0.7979, 0.5313], ["N", "2i", 0.4875, 0.7252, 0.0199], ["Cl", "2i", 0.4491, 0.4714, 0.7641]], "relaxed_in": "r²SCAN+rVV10", "before_relaxation": {"source": "a measured one from the Crystallography Open Database", "space_group": "P-1", "cell": {"a": 5.986, "b": 7.472, "c": 11.024, "alpha": 83.1, "beta": 80.04, "gamma": 80.02}, "sites": [["C", "2i", 0.0273, 0.2816, 0.3778], ["C", "2i", 0.0675, 0.2139, 0.0355], ["C", "2i", 0.1389, 0.0288, 0.2357], ["C", "2i", 0.149, 0.3105, 0.9262], ["C", "2i", 0.1757, 0.6788, 0.5182], ["C", "2i", 0.2141, 0.142, 0.1179], ["C", "2i", 0.2227, 0.9252, 0.6169], ["C", "2i", 0.3766, 0.3299, 0.9069], ["C", "2i", 0.4371, 0.1719, 0.0871], ["H", "2i", 0.0401, 0.3877, 0.3185], ["H", "2i", 0.0535, 0.3601, 0.8684], ["H", "2i", 0.0729, 0.9283, 0.2158], ["H", "2i", 0.0858, 0.8021, 0.9472], ["H", "2i", 0.125, 0.6946, 0.4381], ["H", "2i", 0.1703, 0.246, 0.4108], ["H", "2i", 0.2575, 0.5558, 0.5312], ["H", "2i", 0.2721, 0.9776, 0.2747], ["H", "2i", 0.435, 0.844, 0.482], ["H", "2i", 0.4626, 0.8763, 0.8573], ["O", "2i", 0.2977, 0.0596, 0.6409], ["N", "2i", 0.0276, 0.8666, 0.6783], ["N", "2i", 0.3167, 0.8124, 0.5276], ["N", "2i", 0.4786, 0.7341, 0.0175], ["Cl", "2i", 0.4849, 0.4505, 0.7699]]}}, "values": {"formation_energy_eV_per_atom": -0.17, "energy_above_hull_meV_per_atom": 235, "cohesive_energy_eV_per_atom": 4.81, "band_gap_eV": 3.24, "gap_is_direct": false, "least_direct_gap_eV": 3.28, "density_g_per_cm3": 1.61, "volume_Å3_per_atom": 9.09, "magnetic_order": "none", "covalent_groups_of_non_metals_per_formula_unit": {"C9H10ClN3O": 1}, "dimensions_of_bonding": 0, "is_polar": false, "nearest_neighbours_Å": {"H–N": 1.02, "C–H": 1.08, "C–O": 1.24, "C–N": 1.31, "C–C": 1.38, "C–Cl": 1.75}, "neighbours": {"C1, C3 and C5": "2 H at 1.09 to 1.10 Å (108 to 109° apart), 1 N at 1.44 to 1.46 Å and 1 C at 1.50 to 1.54 Å (N–C–C 103 to 113°)", "C2 and C4": "1 H at 1.08 Å and 2 C at 1.38 to 1.39 Å (C–C–C 117 to 120°)", "C6": "3 C (2 at 1.39 and 1 at 1.50 Å)", "C7": "1 O at 1.24 Å and 2 N at 1.36 and 1.37 Å", "C8": "1 N at 1.31 Å, 1 C at 1.39 Å (N–C–C 125°) and 1 Cl at 1.75 Å", "C9": "1 H at 1.09 Å, 1 N at 1.34 Å and 1 C at 1.39 Å (N–C–C 124°)", "H1, H2, H3, H4, H5, H6, H7, H8 and H10": "1 C at 1.08 to 1.10 Å", "H9": "1 N at 1.02 Å, facing 1 O at 1.88 Å (N–H···O 170°)", "O": "1 C at 1.24 Å", "N1": "3 C (1 at 1.36, 1 at 1.44 and 1 at 1.45 Å)", "N2": "1 H at 1.02 Å and 2 C at 1.37 and 1.46 Å (C–N–C 111°)", "N3": "2 C at 1.31 and 1.34 Å (117° apart)", "Cl": "1 C at 1.75 Å"}, "lowest_mixture_of_other_formulas": [{"formula": "C", "share_of_atoms": 0.354}, {"formula": "NH4Cl", "space_group": "P-43m", "share_of_atoms": 0.25, "formation_energy_eV_per_atom": -0.706, "structure_is_from": "the Materials Project"}, {"formula": "NH4CH2O2N", "space_group": "Ibam", "share_of_atoms": 0.229, "formation_energy_eV_per_atom": -0.731, "structure_is_from": "the Materials Project"}, {"formula": "NH3", "space_group": "P2_13", "share_of_atoms": 0.167, "formation_energy_eV_per_atom": -0.365, "structure_is_from": "the Materials Project"}], "energy_above_that_mixture_meV_per_atom": 235}, "measured": ["Measured at an unlisted temperature: a = 5.986 Å, b = 7.472 Å, c = 11.024 Å, α = 83.10°, β = 80.04° and γ = 80.02° (Kant et al., Acta Crystallographica E, 2012; COD 2235153). The relaxed volume is 8.4% smaller. In the measured cell, the relaxed fractional coordinates put every atom but H within 0.26 Å of its measured place, and every H within 0.35 Å. A measured place of H is often rough, above all where it was found with X-rays, which hardly see H and put it too near the atom that it is bonded to.", "Measured: volume 9.92 Å³/atom (293 K, diffraction)."], "notes_on_the_results": {"notes": ["DFT reaches this structure both by itself and after a learned potential has taken the relaxation's first steps. No distortion of lower symmetry was looked for, except any that an order of spins or orbitals brings, so the crystal may be unstable against one.", "Its volume ends 8% smaller than in the measured structure from which it began. The calculation leaves out thermal and zero-point expansion.", "The strongest bonds, judged by their lengths, form separate C₉H₁₀ON₃Cl groups, and the shortest contact between those is H–O at 1.88 Å. Between atoms other than H it is O–N at 2.89 Å.", "No moments survive from a start with parallel spins.", "The band gap is indirect, from a point near k = (0.05, −0.06, 0.33) to a point near k = (0.14, 0.33, −0.02). The least direct gap lies at a point near k = (0.04, 0.27, −0.2). Here k is in the reciprocal axes of the conventional cell."]}, "run_times": {"relaxation_and_ground_state": ["The learned potential PET-MAD, first guess at the structure, which DFT may not use (48 atoms): 52 s on 4 vCPUs (AMD EPYC).", "r²SCAN+rVV10 single point, 2 runs (48 atoms, 24 k-points, spin-polarised): 10 to 11 s each on 16 vCPUs (AMD EPYC).", "r²SCAN+rVV10 relaxation, 5 runs (48 atoms): from 9 s (18 k-points, 3 steps) to 46 s (24 k-points, 15 steps) on 16 vCPUs (AMD EPYC), summing to 1.9 min.", "r²SCAN+rVV10 single point with band energies, 3 runs (48 atoms, 24 k-points): from 9 s (bands at 15 k-points) to 20 s (bands at 114 k-points) on 16 vCPUs (AMD EPYC), summing to 42 s.", "Together these used 51 vCPU-minutes."]}}